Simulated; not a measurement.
{"formula": "LiMo6Se8", "space_group": "R-3", "property": "plasma frequency and Fermi velocity", "method": {"name": "r²SCAN", "program": "The DFT code and BoltzTraP2 26.3.1", "known_error": "In our tests on 28 metals, its plasma frequencies missed the measured ones by 13% in the median and were mostly too high, most of all in the magnets Fe and FeSn, at 1.7 and 2.6 times the measured."}, "notes": ["BoltzTraP2 interpolated the bands from 342 irreducible k-points. The sums over the Fermi surface are at 300 K, without spin–orbit coupling. The plasma frequency is Drude's, unscreened. All electrons are taken to have one mean free path λ, which isn't calculated. Correlations that make electrons heavier are left out."], "values": {"plasma_frequency_eV": 1.39, "rms_fermi_velocity_1e5_m_per_s": 1.46, "resistivity_times_mean_free_path_1e-16_ohm_m2": 43.9, "lowest_plasma_frequency_eV": 1.21, "highest_plasma_frequency_eV": 1.47, "resistivity_times_mean_free_path_along_best_axis_1e-16_ohm_m2": 42.3, "resistivity_times_mean_free_path_along_worst_axis_1e-16_ohm_m2": 47.4}, "structure": {"cell": {"a": 9.772, "c": 11.375}, "sites": [["Li", "3a", 0, 0, 0], ["Mo", "18f", 0.0162, 0.1647, 0.4018], ["Se", "6c", 0, 0, 0.2241], ["Se", "18f", 0.0099, 0.3784, 0.2525]], "relaxed_in": "r²SCAN", "starting_structure": "a calculated one from the Materials Project"}, "ground_state": {"method": "r²SCAN", "program": "dft", "energy_above_hull_meV_per_atom": 25, "magnetic_order": "none"}, "notes_on_the_results": {"notes": ["The plasma frequency is 1.47 eV in the ab plane and 1.21 along c, with a root mean square of 1.39. On their own k-mesh, these sums have 0.72 states per eV and atom at the Fermi level.", "The resistivity times λ is 42.3 × 10⁻¹⁶ Ω m² in the ab plane and 47.4 along c, with a harmonic mean of 43.9."]}, "run_times": {"this_property": ["r²SCAN single point with band energies, 5 runs (15 atoms, 160 k-points): from 14 s (bands at 46 k-points) to 43 s (bands at 320 k-points) on 16 vCPUs (AMD EPYC), summing to 2.6 min.", "BoltzTraP2, band interpolation and Boltzmann transport, 3 runs (15 atoms, 5 bands): from 2 s (342 irreducible k-points) to 3 s (120 irreducible k-points) on 4 vCPUs (Intel Xeon), summing to 8 s.", "Together these used 43 vCPU-minutes."]}}